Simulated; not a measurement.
{"formula": "CsY5Te8", "space_group": "C2/m", "property": "electric field gradients and quadrupole couplings", "method": {"name": "r²SCAN+rVV10", "program": "dft", "known_error": "In our tests on 74 crystals, 83 quadrupole couplings of various elements lay typically 10% from the measured ones, and within 25% four times in five, though small ones can be far off."}, "notes": ["The gradients are for atoms at rest. Vzz is the tensor's principal value of largest size. A coupling is the size of eQVzz/h, for the isotope's tabulated quadrupole moment Q (Stone, IAEA, INDC(NDS)-0833, 2021). A site's number counts its element's sites in the structure's order.", "Spin–orbit coupling is left out, which can move the gradients at and beside Te. In our tests it moved some heavy elements' by next to nothing, and Bi's in Bi₂Se₃ by over half.", "The remaining notes are on the crystal's structure and ground state.", "The gap in r²SCAN+rVV10 is typically 20 to 30% too narrow, by our tests.", "With spin–orbit coupling a gap in r²SCAN+rVV10 is usually too narrow, so it needn't be nearer the real one than the gap without."], "caution": "Some of these results are doubtful; see the notes after them.", "values": {"sites": {"Cs": {"Vzz_1e21_V_per_m2": 5.85, "asymmetry": 0.64, "Vzz_axis": "along b", "isotope": "133Cs", "quadrupole_coupling_size_MHz": 0.485, "highest_NQR_line_MHz": 0.099}, "Y1": {"Vzz_1e21_V_per_m2": -1.59, "asymmetry": 0.75}, "Y2": {"Vzz_1e21_V_per_m2": -0.51, "asymmetry": 0.54}, "Y3": {"Vzz_1e21_V_per_m2": -1.42, "asymmetry": 0.14}, "Te1": {"Vzz_1e21_V_per_m2": -5.18, "asymmetry": 0.63}, "Te2": {"Vzz_1e21_V_per_m2": 7.65, "asymmetry": 0.99}, "Te3": {"Vzz_1e21_V_per_m2": 3.04, "asymmetry": 0.01}, "Te4": {"Vzz_1e21_V_per_m2": 3.54, "asymmetry": 0.37}}}, "structure": {"cell": {"a": 22.449, "b": 4.38, "c": 10.722, "beta": 103.67}, "sites": [["Cs", "2a", 0, 0, 0], ["Y", "2d", 0, 0.5, 0.5], ["Y", "4i", 0.1556, 0, 0.4675], ["Y", "4i", 0.2038, 0, 0.8459], ["Te", "4i", 0.0753, 0, 0.6633], ["Te", "4i", 0.2664, 0, 0.3452], ["Te", "4i", 0.3356, 0, -0.002], ["Te", "4i", 0.4166, 0, 0.6909]], "relaxed_in": "r²SCAN+rVV10", "starting_structure": "a calculated one from the Alexandria database"}, "ground_state": {"method": "r²SCAN+rVV10", "program": "dft", "energy_above_hull_meV_per_atom": 6, "magnetic_order": "none"}, "notes_on_the_results": {"notes": ["Where the asymmetry is near 1, Vzz's sign and axis say little."]}, "run_times": {"this_property": ["r²SCAN+rVV10 single point with electric field gradients (14 atoms, 96 k-points): 30 s on 16 vCPUs (Intel Xeon)."]}}